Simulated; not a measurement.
{"material": "amorphous SiO₂/largely crystalline HfO₂ with an oxide layer of 75% Nb and 25% Ga", "family": "dipole layers between amorphous silica and largely crystalline hafnia", "design": {"dopant": "Ga", "codopant": "Nb", "share": 75}, "added_cations_1e14_per_cm2": {"Ga": 1.81, "Nb": 5.44}, "method": "Learned potentials made this structure. NEP89 quenched the two films, and PET-MAD relaxed them, and then, with every mass set to 25 u, melted the middle of the stack at 5000 K, held it at 3200 K for 4.5 ps, cooled it to 1400 K in 9 ps and then to 100 K, and relaxed it. r²SCAN at 500 eV (PAW, Γ point, dipole correction) then relaxed it for up to 12 steps, towards 0.12 eV/Å. Atoms tagged 0 stayed where the potentials put them, and those tagged 2 moved as one body. The undoped stacks' and crystalline oxides' values were calculated beforehand in the DFT code, with the same PAW files. A threshold shift is the vacuum step of a blank, which is the same stack with a layer of HfO₂, less this stack's.", "check_against_measurements": "This method missed its check: for six elements, differences between mean shifts were 0.32 V off, where 0.25 was allowed and predicting no change gives 0.44. That supports a large change's direction, and not its size. The other quantities are unchecked. No measured shift was compared for Ga. No measured shift was compared for Nb.", "limits": "There is no silicon channel, gate metal or fixed charge, and the layer was put at the interface by hand. The potentials have no explicit long-range electrostatics. PET-MAD's energies favour large dipoles more than r²SCAN's do, so it probably exaggerates differences between layers. The slab's free faces can set its gap. The melt's height is fixed by an assumed volume for each oxide, which the added thickness mostly repeats.", "note": "This is one small glass. Its step scatters from glass to glass by 0.6 to 1.2 V, depending on the layer, so only the mean of many is a prediction. A state's shares are as the DFT code divides it among the atoms, and another division would give other shares.", "zero_of_the_shifts": "The blank only adds HfO₂ to HfO₂, which should shift nothing, yet its vacuum step lies 0.26 ± 0.05 V from that of the stack with no layer, for an unknown cause. So the zero of these shifts is unsure by about that much, and those from the blank were mostly more negative than the measured ones. This layer's mean shift is negative from the blank and positive from the stack with no layer, so the calculation doesn't show which way it moves a threshold.", "threshold_shift_of_all_cells_V": {"mean": -0.053, "standard_error": 0.064, "cells": 125, "mean_from_the_stack_with_no_layer": 0.201}, "r2SCAN": {"vacuum_step_hafnia_less_silica_eV": -1.708, "slab_gap_eV": 3.174, "highest_filled_state_shares": {"O": 0.95, "Si": 0.03, "Hf": 0.0, "Nb": 0.0, "Ga": 0.01}, "lowest_empty_state_shares": {"O": 0.3, "Si": 0.01, "Hf": 0.01, "Nb": 0.68, "Ga": 0.0}, "threshold_shift_V": 0.96, "largest_force_left_eV_per_angstrom": 0.081, "dopants": {"Ga": {"effective_coordination_number": 3.89, "oxygen_bond_angstrom": 1.838, "share_of_its_oxygens_on_Si": 0.5, "share_of_its_oxygens_on_Hf": 0.38}, "Nb": {"effective_coordination_number": 4.3, "oxygen_bond_angstrom": 1.898, "share_of_its_oxygens_on_Si": 0.17, "share_of_its_oxygens_on_Hf": 0.65}}, "Si_O_Si_bridges": 44, "oxygens_on_one_Si": 8, "O_O_bonds": 0}, "structure_from_the_learned_potentials": {"cell_angstrom": [10.5, 10.5, 29.0], "elements": "O Si Si O Si Si O O O O O O O O Si Si O Si O O Si O Si O O O O O O O O O Si Si Si Si O Si O O O O O O O O O Si Si Si O O Si O Si Si Si O O Si O Si O O O O O O O O Si O O O O Hf O Hf Hf O O Hf O O Hf O O O O O O O O O Hf O O O O Hf Hf O Hf Hf Hf O O Hf O Hf O O Hf Hf Hf O Hf O Hf Hf O Hf O O O O O O O O O O O O Hf O O Hf O O Hf Hf O O O O O Nb O O O Ga Nb O O Nb Ga O O O O Nb O O O Nb O Nb O O", "tags": "00111101010010011110101010000111100000111001111110000100010111100000100121211221211121122222111212121221122221222221121211111112212111122221121211111111111111111111111111", "positions_angstrom": [[3.792, 8.636, 7.446], [7.759, 6.128, 5.713], [9.712, 1.143, 9.238], [5.376, 9.566, 12.065], [0.028, 8.701, 8.698], [1.988, 9.508, 10.814], [2.529, 9.743, 5.517], [4.066, 5.256, 9.649], [0.84, 8.974, 7.321], [9.647, 7.358, 8.755], [9.82, 1.981, 7.849], [0.315, 0.647, 5.829], [1.106, 8.554, 9.889], [5.934, 2.507, 5.423], [5.158, 8.145, 8.188], [5.741, 0.599, 11.653], [8.209, 3.703, 11.674], [3.175, 1.176, 8.841], [4.548, 1.7, 11.843], [5.305, 6.587, 7.805], [0.762, 1.353, 11.762], [7.894, 6.068, 7.324], [4.712, 5.353, 11.161], [7.062, 10.428, 5.377], [6.542, 3.074, 9.485], [6.581, 5.103, 5.265], [7.075, 1.338, 7.575], [5.059, 8.904, 5.14], [7.426, 7.683, 5.304], [5.037, 8.431, 9.748], [3.009, 8.613, 11.637], [6.075, 0.57, 10.078], [7.434, 4.161, 10.354], [0.003, 4.905, 5.852], [1.467, 10.311, 6.602], [2.9, 5.617, 5.646], [6.392, 8.9, 7.445], [5.436, 4.038, 5.731], [3.581, 4.187, 11.799], [4.893, 5.126, 13.431], [8.488, 1.393, 10.216], [0.161, 3.307, 5.699], [8.515, 2.015, 5.526], [4.67, 6.852, 11.74], [4.594, 0.046, 16.192], [1.053, 10.272, 11.898], [3.07, 2.56, 9.721], [5.434, 6.066, 14.639], [6.118, 1.63, 8.842], [7.073, 1.446, 5.957], [10.377, 5.223, 7.451], [4.625, 1.343, 8.155], [3.629, 8.592, 5.81], [8.558, 4.969, 9.491], [6.535, 8.962, 5.806], [9.963, 1.967, 6.229], [4.356, 5.309, 8.07], [0.492, 1.59, 10.176], [9.2, 5.596, 5.131], [3.345, 2.619, 11.304], [2.948, 0.014, 9.958], [4.563, 8.384, 11.295], [9.673, 10.049, 8.919], [1.372, 5.433, 5.178], [4.016, 4.548, 5.059], [2.956, 5.472, 7.272], [5.168, 4.098, 7.346], [2.117, 0.875, 7.676], [4.25, 5.532, 15.718], [3.246, 7.139, 5.239], [9.157, 5.873, 8.304], [6.895, 1.177, 12.653], [4.299, 7.437, 23.941], [5.778, 3.241, 18.348], [0.802, 10.251, 23.896], [5.942, 0.056, 19.857], [4.275, 1.067, 19.727], [0.801, 3.631, 22.406], [4.302, 8.883, 22.419], [7.338, 4.952, 17.709], [6.053, 5.046, 21.924], [2.571, 4.984, 19.753], [6.897, 10.314, 14.904], [2.276, 9.186, 15.397], [4.3, 3.63, 22.408], [8.318, 2.719, 14.398], [7.464, 7.675, 16.687], [6.053, 10.296, 21.934], [0.8, 4.997, 23.881], [7.799, 10.25, 23.895], [7.803, 4.998, 23.881], [2.551, 5.045, 21.925], [2.467, 3.793, 18.064], [0.858, 1.202, 19.998], [4.294, 3.867, 17.058], [7.798, 2.193, 23.937], [1.124, 4.141, 13.596], [7.798, 7.438, 23.939], [5.467, 2.866, 15.528], [6.05, 6.293, 23.511], [7.841, 7.916, 18.78], [4.299, 2.191, 23.939], [0.801, 8.884, 22.421], [0.763, 2.519, 18.352], [7.897, 2.658, 18.407], [2.552, 2.516, 22.124], [9.551, 7.77, 22.129], [7.801, 8.884, 22.42], [9.55, 10.297, 21.939], [6.039, 4.942, 19.68], [6.05, 7.77, 22.128], [2.55, 10.297, 21.936], [9.55, 6.291, 23.511], [9.549, 1.049, 23.52], [2.55, 6.292, 23.511], [0.838, 9.152, 20.275], [9.536, 5.156, 19.754], [0.801, 2.193, 23.936], [9.559, 0.055, 19.808], [6.05, 1.045, 23.518], [7.458, 1.623, 16.762], [0.801, 7.839, 18.657], [0.654, 6.286, 19.859], [2.789, 7.015, 19.538], [9.617, 3.841, 18.203], [4.29, 4.11, 20.396], [7.601, 1.179, 19.765], [9.55, 2.518, 22.125], [4.305, 10.249, 23.893], [7.771, 3.823, 20.206], [4.302, 4.996, 23.881], [4.337, 9.057, 20.264], [9.468, 6.602, 17.911], [0.864, 3.796, 20.17], [5.911, 9.075, 16.041], [9.551, 5.045, 21.923], [6.049, 2.517, 22.125], [7.799, 3.632, 22.406], [2.551, 7.771, 22.129], [1.632, 6.947, 16.929], [2.533, 0.103, 19.791], [2.55, 1.048, 23.518], [7.806, 9.227, 20.318], [0.801, 7.437, 23.94], [9.586, 5.036, 15.372], [5.93, 7.034, 19.386], [8.041, 6.394, 20.061], [2.984, 4.572, 13.982], [5.157, 7.672, 14.619], [2.147, 1.12, 17.776], [6.27, 5.109, 10.951], [8.402, 1.961, 11.957], [8.259, 5.89, 16.458], [9.602, 9.044, 18.446], [2.076, 2.181, 12.178], [4.308, 7.726, 18.796], [2.904, 10.369, 16.726], [3.0, 3.415, 15.337], [9.57, 1.361, 18.282], [0.331, 2.61, 16.018], [4.372, 5.511, 18.348], [6.833, 1.718, 15.068], [2.358, 6.383, 14.161], [6.948, 5.719, 15.025], [2.567, 9.181, 18.266], [10.152, 3.385, 14.586], [10.089, 1.832, 12.783], [2.814, 7.456, 15.651], [6.149, 9.323, 18.205], [4.31, 7.882, 16.911]]}, "structure_after_r2SCAN": {"cell_angstrom": [10.5, 10.5, 29.0], "elements": "O Si Si O Si Si O O O O O O O O Si Si O Si O O Si O Si O O O O O O O O O Si Si Si Si O Si O O O O O O O O O Si Si Si O O Si O Si Si Si O O Si O Si O O O O O O O O Si O O O O Hf O Hf Hf O O Hf O O Hf O O O O O O O O O Hf O O O O Hf Hf O Hf Hf Hf O O Hf O Hf O O Hf Hf Hf O Hf O Hf Hf O Hf O O O O O O O O O O O O Hf O O Hf O O Hf Hf O O O O O Nb O O O Ga Nb O O Nb Ga O O O O Nb O O O Nb O Nb O O", "tags": "00111101010010011110101010000111100000111001111110000100010111100000100121211221211121122222111212121221122221222221121211111112212111122221121211111111111111111111111111", "positions_angstrom": [[3.792, 8.636, 7.446], [7.759, 6.128, 5.713], [9.785, 1.172, 9.255], [5.472, 9.491, 12.046], [0.066, 8.682, 8.717], [2.029, 9.445, 10.786], [2.529, 9.743, 5.517], [4.04, 5.236, 9.646], [0.84, 8.974, 7.321], [9.637, 7.365, 8.764], [9.82, 1.981, 7.849], [0.315, 0.647, 5.829], [1.197, 8.452, 9.852], [5.934, 2.507, 5.423], [5.158, 8.145, 8.188], [5.894, 0.504, 11.611], [8.086, 3.716, 11.724], [3.18, 1.152, 8.835], [4.74, 1.653, 11.773], [5.305, 6.587, 7.805], [0.888, 1.324, 11.682], [7.894, 6.068, 7.324], [4.766, 5.326, 11.118], [7.062, 10.428, 5.377], [6.515, 3.038, 9.515], [6.581, 5.103, 5.265], [7.075, 1.338, 7.575], [5.059, 8.904, 5.14], [7.426, 7.683, 5.304], [5.028, 8.378, 9.757], [3.059, 8.636, 11.681], [6.2, 0.485, 10.025], [7.442, 4.15, 10.326], [0.003, 4.905, 5.852], [1.467, 10.311, 6.602], [2.9, 5.617, 5.646], [6.392, 8.9, 7.445], [5.436, 4.038, 5.731], [3.721, 4.091, 11.793], [5.184, 4.939, 13.349], [8.602, 1.478, 10.26], [0.161, 3.307, 5.699], [8.515, 2.015, 5.526], [4.637, 6.791, 11.772], [4.925, -0.218, 16.202], [1.018, 10.22, 11.79], [3.128, 2.531, 9.723], [5.734, 5.832, 14.582], [6.124, 1.602, 8.839], [7.073, 1.446, 5.957], [10.377, 5.223, 7.451], [4.625, 1.343, 8.155], [3.629, 8.592, 5.81], [8.616, 4.897, 9.469], [6.535, 8.962, 5.806], [9.963, 1.967, 6.229], [4.356, 5.309, 8.07], [0.613, 1.638, 10.117], [9.2, 5.596, 5.131], [3.492, 2.531, 11.282], [2.976, -0.03, 9.932], [4.596, 8.329, 11.314], [9.774, 10.06, 9.009], [1.372, 5.433, 5.178], [4.016, 4.548, 5.059], [2.956, 5.472, 7.272], [5.168, 4.098, 7.346], [2.117, 0.875, 7.676], [4.532, 5.291, 15.648], [3.246, 7.139, 5.239], [9.157, 5.873, 8.304], [7.052, 1.03, 12.635], [4.625, 7.136, 23.915], [6.097, 2.975, 18.306], [1.128, 9.951, 23.87], [6.259, -0.253, 19.832], [4.594, 0.755, 19.706], [1.127, 3.331, 22.38], [4.628, 8.582, 22.393], [7.646, 4.724, 17.714], [6.38, 4.746, 21.898], [2.88, 4.686, 19.734], [7.233, 10.066, 14.874], [2.602, 8.939, 15.376], [4.627, 3.33, 22.382], [8.549, 2.52, 14.322], [7.805, 7.434, 16.642], [6.379, 9.996, 21.908], [1.126, 4.696, 23.855], [8.125, 9.95, 23.869], [8.129, 4.697, 23.855], [2.878, 4.744, 21.899], [2.788, 3.499, 18.043], [1.172, 0.903, 19.983], [4.599, 3.603, 17.019], [8.125, 1.892, 23.911], [1.416, 3.922, 13.631], [8.125, 7.137, 23.913], [5.751, 2.604, 15.516], [6.376, 5.992, 23.485], [8.158, 7.625, 18.76], [4.625, 1.89, 23.913], [1.127, 8.584, 22.395], [1.077, 2.226, 18.333], [8.211, 2.365, 18.373], [2.878, 2.216, 22.098], [9.877, 7.47, 22.103], [8.127, 8.583, 22.394], [9.876, 9.996, 21.913], [6.361, 4.658, 19.65], [6.376, 7.469, 22.102], [2.876, 9.997, 21.91], [9.876, 5.991, 23.485], [9.875, 0.749, 23.494], [2.877, 5.992, 23.485], [1.179, 8.846, 20.248], [9.841, 4.863, 19.726], [1.127, 1.892, 23.91], [9.873, -0.234, 19.783], [6.376, 0.745, 23.492], [7.801, 1.409, 16.692], [1.114, 7.532, 18.631], [0.973, 5.982, 19.828], [3.11, 6.714, 19.535], [9.927, 3.546, 18.178], [4.611, 3.827, 20.362], [7.909, 0.88, 19.725], [9.876, 2.217, 22.099], [4.631, 9.948, 23.867], [8.091, 3.534, 20.179], [4.628, 4.696, 23.855], [4.666, 8.744, 20.237], [9.782, 6.321, 17.9], [1.183, 3.496, 20.147], [6.248, 8.829, 16.015], [9.878, 4.744, 21.897], [6.375, 2.217, 22.099], [8.126, 3.332, 22.38], [2.878, 7.47, 22.103], [1.986, 6.659, 16.922], [2.85, -0.204, 19.772], [2.877, 0.747, 23.493], [8.126, 8.93, 20.297], [1.127, 7.137, 23.914], [9.875, 4.798, 15.353], [6.252, 6.748, 19.348], [8.364, 6.117, 20.055], [3.283, 4.362, 13.977], [5.477, 7.44, 14.585], [2.447, 0.819, 17.767], [6.32, 5.224, 10.77], [8.497, 2.014, 12.016], [8.554, 5.641, 16.431], [9.927, 8.759, 18.436], [2.271, 1.988, 12.159], [4.614, 7.41, 18.75], [3.227, 10.095, 16.711], [3.303, 3.167, 15.305], [9.888, 1.065, 18.259], [0.601, 2.33, 15.965], [4.686, 5.248, 18.301], [7.11, 1.47, 15.013], [2.636, 6.17, 14.132], [7.219, 5.439, 15.03], [2.903, 8.881, 18.237], [10.435, 3.158, 14.561], [10.259, 1.879, 12.702], [3.127, 7.207, 15.616], [6.5, 9.044, 18.17], [4.648, 7.604, 16.874]]}, "run_times": ["melt and quench of 2 cells with the learned potential PET-MAD, 64 runs (170 atoms): 2,083 to 6,668 s each on 4 vCPUs (AMD EPYC, Intel Xeon).", "r²SCAN relaxation, 128 runs (170 atoms): 102 to 1,479 s each on 16 vCPUs (AMD EPYC, Intel Xeon).", "HSE06 single point, 4 runs (170 atoms): 487 to 857 s each on 16 vCPUs (AMD EPYC, Intel Xeon)."]}